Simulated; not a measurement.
{"formula": "Ba2AgAu3Al4", "space_group": "P-4m2", "property": "relaxed structure and formation energy", "method": {"name": "r²SCAN", "program": "our DFT code", "known_error": "On alloys and other crystals with few anions or none in our tests, it missed measured formation enthalpies by 0.05 eV per atom and volumes by 1.5% on average. Its competing phases and elements may have used any of our builds. Put on one zero, their energies agreed within 0.13 meV per atom in nine of ten, but about one magnetic run in fifty ended in another state."}, "notes": ["A learned potential took the relaxation's first steps, and DFT finished it. No distortion of lower symmetry was looked for, except any that an order of spins or orbitals brings, so the crystal may be unstable against one.", "The values with spin–orbit coupling rest on a further run, with no atom moved. All the others leave it out. In our tests on six compounds, our DFT code and VASP differed by 0.01 eV per atom on average in the coupling's effect on the formation energy.", "The hull is built from a list of measured and predicted phases of these elements, in the same method. Most of those were relaxed by a learned potential and then loosely by DFT, which in a few left the potential's cell as it was.", "In our tests the cohesive energies of 22 transition metals missed by 0.4 eV per atom on average, and a compound carries its elements' errors in proportion.", "The states at the Fermi level are averaged over about 0.1 eV.", "A label such as Au1 counts that element's sites, in the structure's order.", "The formation energy is relative to bcc Ba, fcc Ag, fcc Au and fcc Al.", "Our list of phases has no other structure of this formula, so none was compared."], "values": {"formation_energy_eV_per_atom": -0.547, "energy_above_hull_meV_per_atom": 51, "cohesive_energy_eV_per_atom": 3.71, "band_gap_eV": 0.0, "states_at_fermi_level_per_eV_per_atom": 0.58, "unenhanced_sommerfeld_coefficient_mJ_per_K2_per_mol_of_atoms": 1.37, "density_g_per_cm3": 7.87, "volume_Å3_per_atom": 22.83, "magnetic_order": "none", "formation_energy_with_spin_orbit_eV_per_atom": -0.57, "band_gap_with_spin_orbit_eV": 0.0, "states_at_fermi_level_with_spin_orbit_per_eV_per_atom": 0.56, "dimensions_of_bonding": 3, "is_polar": false, "nearest_neighbours_Å": {"Ag–Al": 2.66, "Au–Al": 2.66, "Ba–Al": 3.52}, "neighbours": {"Ba": "8 Al (4 at 3.52 and 4 at 3.55 Å), 2 Ag at 3.52 Å and 6 Au (2 at 3.52 and 4 at 3.55 Å)", "Ag": "4 Al at 2.66 Å, 4 Au at 3.29 Å and 4 Ba at 3.52 Å", "Au1": "4 Al at 2.66 Å, 4 Ag at 3.29 Å and 4 Ba at 3.52 Å", "Au2": "5 Al (4 at 2.67 and 1 at 2.68 Å) and 4 Ba at 3.55 Å", "Al1 and Al2": "4 Au at 2.67 Å, 4 Al at 3.29 Å and 4 Ba at 3.52 Å", "Al3": "2 Ag at 2.66 Å, 3 Au (2 at 2.66 and 1 at 2.68 Å) and 4 Ba at 3.55 Å"}, "lowest_mixture_of_other_formulas": [{"formula": "BaAu2Al2", "space_group": "C2/c", "share_of_atoms": 0.7, "formation_energy_eV_per_atom": -0.689, "structure_is_by_analogy": true}, {"formula": "Ba2Ag5Al5", "space_group": "Amm2", "share_of_atoms": 0.24, "formation_energy_eV_per_atom": -0.306, "structure_is_from": "the Materials Project"}, {"formula": "BaAuAl", "space_group": "P2_13", "share_of_atoms": 0.06, "formation_energy_eV_per_atom": -0.702, "structure_is_from": "OQMD"}], "energy_above_that_mixture_meV_per_atom": 51}, "structure": {"cell": {"a": 4.646, "c": 10.575}, "sites": [["Ba", "2g", 0, 0.5, 0.2501], ["Ag", "1a", 0, 0, 0], ["Au", "1b", 0.5, 0.5, 0], ["Au", "2g", 0, 0.5, 0.6236], ["Al", "1c", 0.5, 0.5, 0.5], ["Al", "1d", 0, 0, 0.5], ["Al", "2g", 0, 0.5, 0.8775]], "relaxed_in": "r²SCAN", "before_relaxation": {"source": "a calculated one from the Alexandria database", "space_group": "P-4m2", "cell": {"a": 4.65, "c": 10.772}, "sites": [["Ba", "2g", 0, 0.5, 0.2513], ["Ag", "1a", 0, 0, 0], ["Au", "1b", 0.5, 0.5, 0], ["Au", "2g", 0, 0.5, 0.6244], ["Al", "1c", 0.5, 0.5, 0.5], ["Al", "1d", 0, 0, 0.5], ["Al", "2g", 0, 0.5, 0.8764]]}}, "notes_on_the_results": {"notes": ["No lower state came from starting with parallel spins."]}, "run_times": {"relaxation_and_ground_state": ["The learned potential PET-MAD, first guess at the structure, which DFT may not use (10 atoms): 16 s on 4 vCPUs (AMD EPYC).", "Our DFT code, r²SCAN single point, 5 runs (10 atoms): from 14 s (144 k-points, light settings) to 34 s (75 k-points, spin-polarised) on 4 vCPUs (AMD EPYC), summing to 2.1 min.", "Our DFT code, r²SCAN relaxation (10 atoms, 192 k-points, 6 steps): 12 s on 16 vCPUs (AMD EPYC).", "Our DFT code, r²SCAN single point with band energies (10 atoms, 196 k-points, bands at 121 k-points): 15 s on 16 vCPUs (AMD EPYC).", "Our DFT code, r²SCAN single point with density of states (10 atoms, 147 k-points, 1,176-point k-mesh for the density of states): 14 s on 16 vCPUs (AMD EPYC).", "Our DFT code, r²SCAN+SOC single point with density of states (10 atoms, 147 k-points, 1,176-point k-mesh for the density of states): 35 s on 16 vCPUs (AMD EPYC).", "Together these used 30 vCPU-minutes."]}}